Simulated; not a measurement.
{"formula": "AgCu2SbS4", "space_group": "I-42m", "property": "effective masses", "method": {"name": "HSE06 with spin–orbit coupling and without phonons, as the bare bands' conductivity masses, averaged over each edge's carriers at 300 K", "program": "dft"}, "notes": ["The remaining notes are on the crystal's structure and ground state.", "r²SCAN puts Cu's and Ag's filled d levels too high, so such a compound's gap is typically 0.6 to 1.1 eV too narrow, and can close."], "caution": "Some of these results are doubtful; see the notes after them.", "values": {"electron_mass_mₑ": 0.16, "electron_mass_in_the_lightest_direction_mₑ": 0.13, "electron_mass_in_the_heaviest_direction_mₑ": 0.18, "electron_density_of_states_mass_mₑ": 0.15, "effective_density_of_conduction_states_at_300_K_per_cm3": 1.4e+18, "hole_mass_mₑ": 0.55, "hole_mass_in_the_lightest_direction_mₑ": 0.4, "hole_mass_in_the_heaviest_direction_mₑ": 0.68, "hole_density_of_states_mass_mₑ": 0.58, "effective_density_of_valence_states_at_300_K_per_cm3": 1.1e+19}, "structure": {"cell": {"a": 5.579, "c": 10.708}, "sites": [["Ag", "2a", 0, 0, 0], ["Cu", "4d", 0, 0.5, 0.25], ["Sb", "2b", 0, 0, 0.5], ["S", "8i", 0.2402, 0.2402, 0.3603]], "relaxed_in": "r²SCAN", "starting_structure": "a calculated one from the Alexandria database"}, "ground_state": {"method": "r²SCAN", "program": "dft", "energy_above_hull_meV_per_atom": 18, "magnetic_order": "none"}, "notes_on_the_results": {"notes": ["Electrons at 300 K, from the DFT code's levels in HSE06, with spin–orbit coupling. The sums are on a k-mesh of 45,056 points, which is filled where there are carriers. HSE06's levels were found at 34 distinct points, and give a gap of 0.71 eV. The electrons lie in one valley at Γ.", "Over all their valleys, the conductivity mass is 0.18 mₑ in the ab plane and 0.13 along c, with a harmonic mean of 0.16. The density-of-states mass is 0.15 mₑ, and so the complexity factor is 0.9, which is that mass over the conductivity mass's harmonic mean in all three directions, both unrounded, to the power 3/2. Among the calculated states within 0.1 eV of the edge, the next band lies at least 1.93 eV higher at the same wavevector.", "Holes at 300 K, from the DFT code's levels in HSE06, with spin–orbit coupling. The sums are on a k-mesh of 31,360 points, which is filled where there are carriers. HSE06's levels were found at 209 distinct points, and give a gap of 0.71 eV. The holes lie in one valley at Γ.", "Over all their valleys, the conductivity mass is 0.68 mₑ in the ab plane and 0.40 along c, with a harmonic mean of 0.55. The density-of-states mass is 0.58 mₑ, and so the complexity factor is 1.1, which is that mass over the conductivity mass's harmonic mean in all three directions, both unrounded, to the power 3/2. Among the calculated states within 0.1 eV of the edge, the next band lies at least 0.05 eV lower at the same wavevector."], "on_the_method": {"known_error": "We have no test on so narrow a gap, and in our tests on 15 crystals without moments and with gaps over 1 eV, HSE06's electron masses were typically 10% from the measured ones, while holes' are less sure."}}, "run_times": {"this_property": ["HSE06 single point with band energies, 2 runs (8 atoms, 5×5×5 k-mesh): 65 s (bands at 3 k-points) and 80 s (bands at 2 k-points) on 16 vCPUs (AMD EPYC).", "HSE06 single point (8 atoms, 5×5×5 k-mesh): 40 s on 16 vCPUs (Intel Xeon).", "r²SCAN single point with band energies, 2 runs (8 atoms, 32 k-points, bands at 36 k-points): 8 to 9 s each on 4 vCPUs (AMD EPYC).", "HSE06+SOC single point with band energies, 30 runs (8 atoms, 75 k-points): from 2.4 min (bands at 3 k-points) to 21 min (bands at 14 k-points) on 16 vCPUs, summing to 4.6 h.", "Together these used 74 vCPU-hours."]}}